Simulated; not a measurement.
{"formula": "Sr2SnO2Se2", "space_group": "C2/m", "property": "phonon spectrum", "method": {"name": "harmonic phonons by finite displacements in r²SCAN", "program": "The DFT code for the forces and phonopy 4.13 for the interpolation, with our own scripts for the force constants and sums", "known_error": "In our tests of r²SCAN on insulators without moments, the highest optical frequency at Γ, without any longitudinal shift, was typically 1.3% from the measured one (91 crystals) and the entropy at 298 K 1.2% (62), with nine in ten within about 6 and 4%, but one soft polar mode was 30% too low."}, "notes": ["The force constants are from frozen waves at 6 distinct wavevectors, on a superlattice that is at least 7 Å across.", "The LO–TO splitting is from Born charges and ε∞ found by perturbation theory with r²SCAN.", "The optical frequencies at Γ are without the shift of the longitudinal modes.", "On a superlattice under 10 Å across the displacements may be off by 5% or more, since it has few of the long waves on which they rest.", "The sums over the modes are given whether or not the crystal survives to each temperature, and leave out anharmonicity and thermal expansion.", "An instability between the calculated wavevectors could be missed, as could a weak one to a uniform strain.", "The Debye temperature is that of a Debye spectrum with the same mean frequency, and can lie far from the usual one, which rests on the sound waves.", "The dispersion's lines are in the reciprocal axes of the conventional cell, and run from Γ up to the wave that doubles the primitive cell. A point with * is interpolated, which is least sure for the lowest branches, and can make a real mode imaginary. At ζ = 0 the longitudinal modes have their shift for that direction. On a superlattice under 10 Å across, a low mode with * can be off by half or more, as one was in our test of HfVGe.", "Wavevectors q are in the reciprocal axes of the conventional cell.", "The values leave out spin–orbit coupling.", "The remaining notes are on the crystal's structure and ground state.", "The gap in r²SCAN is typically 20 to 30% too narrow, by our tests."], "values": {"has_imaginary_modes": false, "highest_frequency_cm-1": 641, "optical_frequencies_at_gamma_cm-1": [84, 94, 99, 106, 113, 115, 116, 121, 154, 170, 174, 193, 313, 331, 345, 347, 565, 582], "highest_longitudinal_frequency_at_gamma_cm-1": 641, "frequencies_at_zone_boundary_cm-1": {"q = (0, 0, 1/2)": [33, 49, 74, 79, 88, 96, 100, 106, 109, 111, 127, 142, 191, 193, 193, 316, 332, 345, 405, 577, 588], "q = (1, 0, 1/2)": [48, 56, 68, 76, 91, 102, 108, 110, 114, 116, 133, 146, 153, 191, 213, 330, 333, 338, 344, 548, 628], "q = (1, 0, 0)": [58, 64, 67, 73, 90, 92, 102, 108, 112, 118, 130, 151, 168, 190, 202, 333, 333, 338, 346, 579, 626], "q = (1/2, 1/2, 1/2)": [63, 79, 90, 102, 102, 108, 112, 127, 137, 138, 142, 142, 162, 181, 199, 307, 310, 369, 381, 525, 589], "q = (1/2, 1/2, 0)": [63, 79, 91, 105, 106, 109, 118, 119, 120, 129, 146, 146, 176, 177, 204, 307, 309, 368, 387, 527, 589]}, "dispersion_cm-1": {"(ζ, 0, 0)": {"ζ = 0": [0, 0, 0, 84, 94, 99, 106, 113, 115, 116, 147, 154, 170, 175, 208, 313, 331, 345, 350, 565, 639], "ζ = 1/4*": [15, 19, 33, 84, 94, 98, 105, 106, 112, 120, 142, 157, 169, 179, 207, 314, 331, 345, 350, 567, 637], "ζ = 1/2*": [33, 37, 61, 81, 93, 93, 99, 105, 111, 120, 134, 161, 167, 186, 205, 319, 332, 346, 348, 573, 632], "ζ = 3/4*": [51, 51, 75, 77, 88, 92, 103, 105, 111, 118, 129, 157, 167, 189, 202, 326, 333, 343, 346, 577, 627], "ζ = 1": [58, 64, 67, 73, 90, 92, 102, 108, 112, 118, 130, 151, 168, 190, 202, 333, 333, 338, 346, 579, 626]}, "(0, ζ, 0)": {"ζ = 0": [0, 0, 0, 93, 94, 99, 106, 115, 115, 121, 154, 170, 174, 183, 193, 313, 345, 347, 409, 565, 582], "ζ = 1/4*": [39, 52, 81, 101, 106, 109, 112, 114, 126, 135, 144, 147, 162, 186, 191, 310, 323, 361, 405, 548, 581], "ζ = 1/2*": [65, 89, 90, 91, 110, 111, 111, 118, 129, 134, 139, 150, 163, 194, 197, 306, 311, 368, 387, 527, 589], "ζ = 3/4*": [59, 79, 86, 87, 98, 107, 113, 122, 127, 128, 147, 157, 165, 174, 193, 316, 318, 363, 366, 545, 611], "ζ = 1": [58, 64, 67, 73, 90, 92, 102, 108, 112, 118, 130, 151, 168, 190, 202, 333, 333, 338, 346, 579, 626]}, "(0, 0, ζ)": {"ζ = 0": [0, 0, 0, 84, 94, 99, 106, 113, 115, 121, 134, 154, 170, 191, 202, 313, 331, 345, 407, 565, 589], "ζ = 1/8*": [12, 17, 26, 83, 95, 98, 105, 113, 114, 122, 127, 153, 175, 192, 200, 313, 331, 346, 407, 566, 589], "ζ = 1/4*": [22, 32, 50, 82, 94, 95, 105, 112, 112, 115, 124, 150, 183, 192, 197, 314, 331, 346, 406, 570, 589], "ζ = 3/8*": [30, 44, 67, 80, 90, 96, 104, 105, 110, 111, 126, 145, 189, 193, 195, 315, 332, 346, 405, 575, 588], "ζ = 1/2": [33, 49, 74, 79, 88, 96, 100, 106, 109, 111, 127, 142, 191, 193, 193, 316, 332, 345, 405, 577, 588]}}, "density_of_states": {"bin_width_cm-1": 40, "percent_of_modes": [1, 10, 27, 20, 13, 1, 0, 7, 5, 7, 0, 0, 0, 4, 4, 2]}, "mean_frequency_cm-1": 206, "mean_frequency_by_element_cm-1": {"Sr": 127, "Sn": 152, "O": 396, "Se": 122}, "debye_temperature_of_the_mean_frequency_K": 395, "widest_gap_cm-1": 111, "branch_groups": [{"branches": 15, "range_cm-1": [0, 213], "kinetic_energy_percent": {"Se": 40, "Sr": 39, "Sn": 19}}, {"branches": 4, "range_cm-1": [305, 412], "kinetic_energy_percent": {"O": 93}}, {"branches": 2, "range_cm-1": [523, 641], "kinetic_energy_percent": {"O": 92}}], "zero_point_energy_meV_per_atom": 38.3, "vibrational_free_energy_meV_per_atom": {"50 K": 38, "100 K": 34, "200 K": 15, "298 K": -14, "600 K": -144, "1000 K": -374}, "vibrational_entropy_J_per_K_mol_atoms": {"50 K": 3.8, "100 K": 11.6, "200 K": 23.9, "298 K": 32.4, "600 K": 48.8, "1000 K": 61.3}, "isochoric_heat_capacity_J_per_K_mol_atoms": {"50 K": 7.7, "100 K": 14.7, "200 K": 20.2, "298 K": 22.4, "600 K": 24.2, "1000 K": 24.7}, "isochoric_specific_heat_at_298_K_J_per_g_K": 0.324, "mean_on_site_force_constant_N_per_m": {"Sr": 100, "Sn": 261, "O": 164, "Se": 77}, "rms_displacement_along_one_axis_at_298_K_Å": {"Sr": 0.097, "Sn": 0.091, "O": 0.095, "Se": 0.1}, "rms_displacement_along_one_axis_at_0_K_Å": {"Sr": 0.042, "Sn": 0.037, "O": 0.058, "Se": 0.045}, "rms_displacement_by_axis_at_298_K_Å": {"Sr": {"a": 0.099, "b": 0.094, "c": 0.099}, "Sn": {"a": 0.071, "b": 0.095, "c": 0.1}, "O": {"a": 0.08, "b": 0.099, "c": 0.102}, "Se": {"a": 0.105, "b": 0.101, "c": 0.093}}}, "structure": {"cell": {"a": 12.192, "b": 3.949, "c": 7.311, "beta": 121.05}, "sites": [["Sr", "4i", 0.1924, 0, 0.7427], ["Sn", "2a", 0, 0, 0], ["O", "4i", 0.1818, 0, 0.0746], ["Se", "4i", 0.4458, 0, 0.6969]], "relaxed_in": "r²SCAN", "starting_structure": "a calculated one from the Alexandria database"}, "ground_state": {"method": "r²SCAN", "program": "dft", "energy_above_hull_meV_per_atom": 62, "magnetic_order": "none"}, "notes_on_the_results": {"notes": ["The zone's boundary is listed only where a wave doubles the cell. The softest mode there has 36% of its kinetic energy on Sr, 32% on Se and 25% on Sn, and moves the atoms mostly along b."]}, "run_times": {"this_property": ["r²SCAN single point, 17 runs (7 atoms, 192 k-points): 28 to 51 s each on 4 vCPUs (Intel Xeon), summing to 13 min.", "r²SCAN single point, 48 runs (14 atoms, 96 k-points): 13 to 47 s each on 16 vCPUs (Intel Xeon), summing to 18 min.", "r²SCAN DFPT permittivity and Born charges with their ground state (7 atoms, 108 k-points, further k-points of its own for the field's response): 61 s on 16 vCPUs (Intel Xeon).", "phonopy, phonon spectrum and thermal properties from given force constants (7 atoms): 3 s on 4 vCPUs (Intel Xeon).", "phonopy, phonon density of states from given force constants (7 atoms): 2 s on 4 vCPUs (Intel Xeon).", "phonopy, phonon dispersion from given force constants (7 atoms): 2 s on 4 vCPUs (Intel Xeon).", "Together these used 6.0 vCPU-hours."]}}